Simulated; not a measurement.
{"series": "dissociative adsorption, as the site's atoms change (reaction: SiH₂Cl₂(g) → SiHCl₂* + H*; crystal: Si; face: (001)-2×1 with rebonded SB steps; cover of the other sites: H; site: two neighbouring rebonded atoms at a step's foot)", "what_changes": "the site's atoms", "about": "These values are gathered from the members' own records, and the series may have further members that aren't given here. A pair of members is compared in the methods that have both. The methods disagree on it if two put it in opposite orders, each by more than any stated margin, and it's otherwise too close to tell if one is within that margin. Signs are counted likewise. A percentage is null where the mean size is within the margin. Agreement between methods doesn't show that they're right.", "quantities": [{"quantity": "the largest rise on the whole way from the reactants to the products, any desorption included, in eV", "methods_and_checks": ["Plane-wave PAW DFT on slabs in the DFT code, with no zero-point terms. A learned potential proposed the structures, r²SCAN+rVV10 converged them, and any other method is a single point on those. This sort of step missed our check against measurements. Against 3 measured activation energies of hydrides' and HCl's sticking on Si(001) and Ge(001), with zero-point terms added and the lowest of our mechanisms for each, r²SCAN+rVV10 was off by 0.33 eV on average (98% of their mean size), and too low in each. On the same structures the error was 0.26 eV (77%) in HSE06-D3(BJ), 0.21 eV (62%) in rev-vdW-DF2, 0.19 eV (57%) in RPBE. An apparent activation energy of sticking is only a rough measure of the saddle's energy from the gas. RPBE has no dispersion term, so can put a state that dispersion binds, as it does a large adsorbed molecule, far too high. The methods' agreement is therefore also counted without it."], "members": [{"member": "at two neighbouring rebonded atoms at a step's foot (bare Ge and bare Ge)", "note": "No saddle was found.", "r²SCAN+rVV10": 0.0}, {"member": "at two neighbouring rebonded atoms at a step's foot (bare Si and bare Ge)", "note": "A path with no barrier was found. The rise from the adsorbed complex is unknown."}, {"member": "at two neighbouring rebonded atoms at a step's foot (bare Si and bare Si)", "note": "Its own record lists a doubt.", "r²SCAN+rVV10": 0.05, "HSE06-D3(BJ)": 0.02, "rev-vdW-DF2": 0.0, "RPBE": 0.17}]}, {"quantity": "the adsorption energy, in eV", "methods_and_checks": ["Plane-wave PAW DFT on slabs in the DFT code, with no zero-point terms. A learned potential proposed the structures, r²SCAN+rVV10 converged them, and any other method is a single point on those. This sort of step missed our check against measurements. Against 3 measured activation energies of hydrides' and HCl's sticking on Si(001) and Ge(001), with zero-point terms added and the lowest of our mechanisms for each, r²SCAN+rVV10 was off by 0.33 eV on average (98% of their mean size), and too low in each. On the same structures the error was 0.26 eV (77%) in HSE06-D3(BJ), 0.21 eV (62%) in rev-vdW-DF2, 0.19 eV (57%) in RPBE. An apparent activation energy of sticking is only a rough measure of the saddle's energy from the gas. RPBE has no dispersion term, so can put a state that dispersion binds, as it does a large adsorbed molecule, far too high. The methods' agreement is therefore also counted without it."], "members": [{"member": "at two neighbouring rebonded atoms at a step's foot (bare Ge and bare Ge)", "r²SCAN+rVV10": -0.35, "HSE06-D3(BJ)": -0.5, "rev-vdW-DF2": -0.42, "RPBE": 0.17}, {"member": "at two neighbouring rebonded atoms at a step's foot (bare Si and bare Ge)", "r²SCAN+rVV10": -0.37, "HSE06-D3(BJ)": -0.55, "rev-vdW-DF2": -0.6, "RPBE": 0.04}, {"member": "at two neighbouring rebonded atoms at a step's foot (bare Si and bare Si)", "note": "Its own record lists a doubt.", "r²SCAN+rVV10": -0.35, "HSE06-D3(BJ)": -0.51, "rev-vdW-DF2": -0.4, "RPBE": 0.16}], "agreement": {"margin": 0.03, "all methods but RPBE": {"on_each_member's_sign": {"agree": 3, "disagree": 0}, "on_each_pair's_order": {"agree": 0, "disagree": 0, "too_close_to_tell": 3}}, "all methods": {"on_each_member's_sign": {"agree": 0, "disagree": 3}, "on_each_pair's_order": {"agree": 0, "disagree": 0, "too_close_to_tell": 3}}, "HSE06-D3(BJ) against r²SCAN+rVV10": {"on_each_member's_sign": {"agree": 3, "disagree": 0}, "on_each_pair's_order": {"agree": 0, "disagree": 0, "too_close_to_tell": 3}, "mean_difference": -0.163, "mean_absolute_difference_as_percent_of_the_mean_size": 45.8, "mean_absolute_difference_in_changes_between_members_as_percent_of_their_mean_size": null}, "rev-vdW-DF2 against r²SCAN+rVV10": {"on_each_member's_sign": {"agree": 3, "disagree": 0}, "on_each_pair's_order": {"agree": 0, "disagree": 0, "too_close_to_tell": 3}, "mean_difference": -0.117, "mean_absolute_difference_as_percent_of_the_mean_size": 32.7, "mean_absolute_difference_in_changes_between_members_as_percent_of_their_mean_size": null}, "RPBE against r²SCAN+rVV10": {"on_each_member's_sign": {"agree": 0, "disagree": 3}, "on_each_pair's_order": {"agree": 0, "disagree": 0, "too_close_to_tell": 3}, "mean_difference": 0.48, "mean_absolute_difference_as_percent_of_the_mean_size": 134.6, "mean_absolute_difference_in_changes_between_members_as_percent_of_their_mean_size": null}}}, {"quantity": "the reaction energy, in eV", "methods_and_checks": ["Plane-wave PAW DFT on slabs in the DFT code, with no zero-point terms. A learned potential proposed the structures, r²SCAN+rVV10 converged them, and any other method is a single point on those. This sort of step missed our check against measurements. Against 3 measured activation energies of hydrides' and HCl's sticking on Si(001) and Ge(001), with zero-point terms added and the lowest of our mechanisms for each, r²SCAN+rVV10 was off by 0.33 eV on average (98% of their mean size), and too low in each. On the same structures the error was 0.26 eV (77%) in HSE06-D3(BJ), 0.21 eV (62%) in rev-vdW-DF2, 0.19 eV (57%) in RPBE. An apparent activation energy of sticking is only a rough measure of the saddle's energy from the gas. RPBE has no dispersion term, so can put a state that dispersion binds, as it does a large adsorbed molecule, far too high. The methods' agreement is therefore also counted without it."], "members": [{"member": "at two neighbouring rebonded atoms at a step's foot (bare Ge and bare Ge)", "r²SCAN+rVV10": -2.14, "HSE06-D3(BJ)": -2.34, "rev-vdW-DF2": -2.0, "RPBE": -1.35}, {"member": "at two neighbouring rebonded atoms at a step's foot (bare Si and bare Ge)", "r²SCAN+rVV10": -2.46, "HSE06-D3(BJ)": -2.64, "rev-vdW-DF2": -2.38, "RPBE": -1.72}, {"member": "at two neighbouring rebonded atoms at a step's foot (bare Si and bare Si)", "note": "Its own record lists a doubt.", "r²SCAN+rVV10": -2.66, "HSE06-D3(BJ)": -2.85, "rev-vdW-DF2": -2.66, "RPBE": -1.99}], "agreement": {"margin": 0.03, "all methods but RPBE": {"on_each_member's_sign": {"agree": 3, "disagree": 0}, "on_each_pair's_order": {"agree": 3, "disagree": 0}}, "all methods": {"on_each_member's_sign": {"agree": 3, "disagree": 0}, "on_each_pair's_order": {"agree": 3, "disagree": 0}}, "HSE06-D3(BJ) against r²SCAN+rVV10": {"on_each_member's_sign": {"agree": 3, "disagree": 0}, "on_each_pair's_order": {"agree": 3, "disagree": 0}, "mean_difference": -0.19, "mean_absolute_difference_as_percent_of_the_mean_size": 7.9, "mean_absolute_difference_in_changes_between_members_as_percent_of_their_mean_size": 3.8}, "rev-vdW-DF2 against r²SCAN+rVV10": {"on_each_member's_sign": {"agree": 3, "disagree": 0}, "on_each_pair's_order": {"agree": 3, "disagree": 0}, "mean_difference": 0.0733, "mean_absolute_difference_as_percent_of_the_mean_size": 3.0, "mean_absolute_difference_in_changes_between_members_as_percent_of_their_mean_size": 26.9}, "RPBE against r²SCAN+rVV10": {"on_each_member's_sign": {"agree": 3, "disagree": 0}, "on_each_pair's_order": {"agree": 3, "disagree": 0}, "mean_difference": 0.733, "mean_absolute_difference_as_percent_of_the_mean_size": 30.3, "mean_absolute_difference_in_changes_between_members_as_percent_of_their_mean_size": 23.1}}}]}